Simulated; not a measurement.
{"formula": "Ta4Cr3Mn", "space_group": "P4/mmm", "property": "magnetic ground state among collinear orders", "method": {"name": "r²SCAN", "program": "dft", "known_error": "On metals of V to Ni other than oxides and halides in our tests, it told rightly whether a magnet has a net moment or is an antiferromagnet in 82 of 96, made strong magnets' net moments 14% too large on average, and gave moments to 13 of 22 that have no magnetic order. Its competing phases and elements may have used any of our builds. Put on one zero, their energies agreed within 0.13 meV per atom in nine of ten, but about one magnetic run in fifty ended in another state."}, "notes": ["The moments are spins alone, and a site's is that within a sphere whose radius is about 0.4 of its atom's shortest bond.", "A label such as Ta1 counts that element's sites, in the structure's order.", "The values with spin–orbit coupling rest on a further run, with no atom moved and the spins started along c. All the others leave it out.", "r²SCAN puts the magnetic metals Cr, Fe and Co too low in energy beside many of their compounds, so one that has been made can seem unstable, most of all where that element is among its competing phases.", "Plain r²SCAN's moments in the antiferromagnetic metals that we tested were about right where the measured ones are large, but 1 to 2 μB too high where those are about 2 μB or less. Plain r²SCAN also gives moments, small or large, to many metals that have no magnetic order."], "caution": "Some of these results are doubtful; see the notes after them.", "structure": {"cell": {"a": 3.079, "c": 12.365}, "sites": [["Ta", "2g", 0, 0, 0.1263], ["Ta", "2g", 0, 0, 0.3776], ["Cr", "1c", 0.5, 0.5, 0], ["Cr", "2h", 0.5, 0.5, 0.2511], ["Mn", "1d", 0.5, 0.5, 0.5]], "relaxed_in": "r²SCAN", "starting_structure": "a calculated one from the Alexandria database"}, "values": {"magnetic_order": "antiferromagnetic", "kind_of_order_is_decided_in_this_method": false, "net_moment_μB_per_formula_unit": 0.0, "site_moments_μB": {"Ta1": [0.25, -0.25], "Ta2": [0.11, -0.11], "Cr1": [1.14, -1.14], "Cr2": [0.97, -0.97]}, "with_spin_orbit": {"sizes_of_spin_moments_μB": {"Ta": {"from": 0.11, "to": 0.24}, "Cr": {"from": 1.0, "to": 1.14}}}, "without_it_on_the_same_k_points": {"sizes_of_spin_moments_μB": {"Ta": {"from": 0.11, "to": 0.25}, "Cr": {"from": 0.99, "to": 1.14}}}, "list_of_orders": [{"order": "parallel spins", "energy_meV_per_magnetic_atom": 0}, {"order": "the ground state's order (spins opposed in none of the Cr1–Cr1 pairs at 3.08 Å, none of the Cr1–Cr2 pairs at 3.11 Å, all of the Cr2–Cr2 pairs at 6.15 Å and none at 6.16 Å)", "energy_meV_per_magnetic_atom": 1.6}, {"order": "spins opposed in none of the Cr1–Cr1 pairs at 3.08 Å, all of the Cr1–Cr2 pairs at 3.11 Å, none of the Cr2–Cr2 pairs at 6.15 Å and none at 6.16 Å", "energy_meV_per_magnetic_atom": 12.0}]}, "ground_state": {"method": "r²SCAN", "program": "dft", "energy_above_hull_meV_per_atom": 64}, "notes_on_the_results": {"notes": ["By their coarse meshes of k-points, the list's energies can be several meV off.", "The magnetic order is undecided, since the lowest states are too close to rank with confidence. One of them has a net moment of 2.3 μB per formula unit, and the values are for another. Spins are parallel out to 5.35 Å, and opposed in 1/5 of the Cr2–Cr2 pairs at 6.16 Å and in none of the Cr1–Cr1 pairs at 6.16 Å. The spins form (001) layers 3.1 to 6.2 Å apart, three up and three down.", "This is the lowest state found from 21 collinear starts. The list's distances and energies, per Cr, are from rougher runs with fewer k-points, on the structure relaxed from parallel spins. With the two compared states relaxed and with the full k-points, this state lies 1.8 meV per Cr below parallel spins. The list leaves out further states, from +29 up."]}}